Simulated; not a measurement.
{"formula": "TaNSe", "space_group": "R-3m", "property": "orbital make-up of the electronic states", "method": {"name": "r²SCAN+rVV10, with Löwdin's projections of the states", "program": "our DFT code", "known_error": "In our tests on 61 crystals, our DFT code and VASP agreed within 0.05 eV on a centre and 1 point on a share nine times in ten, but another choice of orbitals often changes a share by 10 to 60% of itself, and typically moves a centre by 0.1 eV, or by 0.3 for an early metal's d and 0.7 for a metal's p."}, "notes": ["Our DFT code projects the states on free atoms' orbitals, made orthogonal by Löwdin's method, and our own script averages over energy, so counts and shares are approximate.", "A shell's centre is the mean energy of the middle 80% of its filled states, over all its element's atoms, and its marks are the means around their 10% and 90% points. Its count includes its share of the bonds, so a formally empty shell has one too.", "What a shell has below the lowest energy that is counted, as in the 2s bands of N, O and F, is left out, so its count can be short.", "Energies are from the valence-band top, and states are counted down to −12 eV. A shell may have gaps between its marks, so its centre is a mean and needn't be a level. Weight in a distant band can pull a mark far out, and the centre too.", "The shares of the highest filled and the lowest empty state are means over any states that are degenerate with them. Those within 0.3 eV can differ, since a flatter band nearby can outweigh that state.", "The rest of the states lies in shells that aren't named, such as most elements' outer s, or in no orbital, as between the atoms. Most metals' empty p shells aren't projected on, so their neighbours' counts and shares take in part of that weight.", "These states are calculated without spin–orbit coupling, which would split Se 4p and Ta 5d, and could mix or swap the make-up of the band edges.", "The remaining notes are on the crystal's structure and ground state.", "With spin–orbit coupling a gap in r²SCAN+rVV10 is usually too narrow, so it needn't be nearer the real one than the gap without."], "caution": "The crystal's structure or ground state is in some doubt; see the notes after the results.", "structure": {"cell": {"a": 3.47, "c": 28.501}, "sites": [["Ta", "6c", 0, 0, 0.1189], ["N", "6c", 0, 0, 0.1945], ["Se", "6c", 0, 0, 0.3905]], "relaxed_in": "r²SCAN+rVV10", "starting_structure": "a calculated one from the Alexandria database"}, "values": {"filled_shells": {"Ta 5d": {"electrons_per_atom": 2.9, "centre_eV": -4.68, "lower_mark_eV": -7.1, "upper_mark_eV": -1.7}, "N 2p": {"electrons_per_atom": 4.1, "centre_eV": -5.22, "lower_mark_eV": -7.3, "upper_mark_eV": -2.3}, "Se 4p": {"electrons_per_atom": 4.3, "centre_eV": -2.91, "lower_mark_eV": -5.3, "upper_mark_eV": -1.3}}, "shares_within_0.3_eV_of_the_valence_band_top_percent": {"Se 4p": 65, "Ta 5d": 24, "N 2p": 9, "the rest": 2}, "shares_within_0.3_eV_of_the_conduction_band_bottom_percent": {"Ta 5d": 76, "Se 4p": 11, "N 2p": 10, "the rest": 3}, "shares_of_the_highest_filled_state_percent": {"Se 4p": 67, "Ta 5d": 24, "N 2p": 8, "the rest": 2}, "shares_of_the_lowest_empty_state_percent": {"Ta 5d": 74, "Se 4p": 14, "N 2p": 10, "the rest": 2}}, "ground_state": {"method": "r²SCAN+rVV10", "program": "our DFT code", "energy_above_hull_meV_per_atom": 0, "magnetic_order": "none"}, "notes_on_the_results": {"notes": ["The remaining notes are on the crystal's structure and ground state.", "The crystal's relaxation moved far from the starting structure.", "In r²SCAN+rVV10, a gap as narrow as this crystal's is often half the real one, or less.", "Spin–orbit coupling takes the ground state's density of states at the Fermi level from 0.00 to 0.05 per eV per atom."]}, "run_times": {"this_property": ["Our DFT code, r²SCAN+rVV10 single point with density of states (6 atoms, 10×10×10 k-mesh, 19×19×19 k-mesh for the density of states): 15 s on 16 vCPUs (AMD EPYC)."]}}